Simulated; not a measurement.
{"formula": "TaO", "space_group": "Pm-3m", "property": "electron–phonon coupling and superconductivity", "method": {"name": "Harmonic phonons and their coupling to the electrons by linear response in r²SCAN, without spin–orbit coupling, and then the isotropic Eliashberg equations, with an assumed μ* of 0.13, the conventional value (arXiv:cond-mat/9604124), which we take at the phonons' root mean square energy", "program": "dft", "known_error": "In our tests on 39 superconductors it gave 0.3 to 5.5 times the measured transition temperature, and typically 1.3 times, on 20 its λ was typically 1.5 times the value inferred from experiment, and a few metals that hardly superconduct, or don't, got transitions of up to 12 K."}, "notes": ["The mesh of phonons stands for a supercell 13 Å wide. The electrons' smearing of 0.4 eV, with which the phonons were calculated, can hide a weak charge-density wave. For the sums over the Fermi surface, the phonons and their coupling were interpolated onto a much denser mesh.", "Spin–orbit coupling is left out, which may matter with Ta.", "Our own script gets the gap at 0 K, which is Δ and not 2Δ, from the isotropic transition by Mitrović's fit, the coherence length from that gap, and the penetration depth from λ and the plasma energy, as means over directions for a crystal without defects."], "structure": {"cell": {"a": 4.208}, "sites": [["Ta", "3c", 0, 0.5, 0.5], ["O", "3d", 0.5, 0, 0]], "relaxed_in": "r²SCAN", "starting_structure": "a calculated one from the Alexandria database"}, "values": {"electron_phonon_coupling_lambda": 0.5, "lambda_by_the_element_that_moves": {"Ta": 0.4, "O": 0.1}, "three_lowest_branches_share_of_lambda_percent": 27, "most_strongly_coupled_share_of_the_zone_that_gives_half_of_lambda_percent": 46, "superconducting_temperature_K": 1.5, "superconducting_temperature_at_other_mu_star_K": {"0.10": 2.5, "0.16": 0.77}, "superconducting_temperature_anisotropic_K": 1.7, "superconducting_temperature_by_mcmillans_formula_K": 1.7, "superconducting_temperature_by_allen_and_dynes_formula_K": 1.7, "superconducting_gap_meV": 0.23, "gap_spread_percent": 68, "london_penetration_depth_nm": 45, "coherence_length_nm": 450, "sommerfeld_coefficient_with_phonon_enhancement_mJ_per_K2_per_mol_of_formula_units": 1.9, "states_of_both_spins_at_fermi_level_per_eV_per_atom": 0.26, "plasma_energy_eV": 5.4, "root_mean_square_fermi_speed_1e6_m_per_s": 0.72, "coupling_weighted_logarithmic_mean_phonon_energy_meV": 20, "coupling_weighted_root_mean_square_phonon_energy_meV": 27, "lambda_times_mean_square_phonon_energy_meV2": 370, "phonon_energy_below_which_half_of_lambda_lies_meV": 17, "highest_phonon_energy_meV": 80}, "ground_state": {"method": "r²SCAN", "program": "dft", "energy_above_hull_meV_per_atom": 23, "magnetic_order": "none"}, "notes_on_the_results": {"notes": ["The anisotropic transition temperature is from equations that let the gap vary over the Fermi surface, and follow the density of states away from the Fermi level. At a quarter of that temperature, the middle 90% of the states at the Fermi level have gaps of 0.16 to 0.32 meV, a spread of 68% of their mean.", "With an eighth of the points on the mesh for the Fermi surface, λ comes out within 1%, and the transition within 0.1 K. The full mesh's density of states is within 3% of the converged one. The phonons' own mesh wasn't refined. The phonons were calculated directly at none of the wavevectors that would double the primitive cell, so an instability there could be missed."]}, "run_times": {"this_property": ["r²SCAN single point, 2 runs (6 atoms): 4 s (128 k-points) and 5 s (1,372 k-points) on 4 vCPUs (AMD EPYC).", "r²SCAN relaxation (6 atoms, 500 k-points, 2 steps): 4 s on 4 vCPUs (AMD EPYC).", "r²SCAN DFPT electron–phonon coupling with its ground state, Boltzmann resistivity and Eliashberg equations (6 atoms, 9×9×9 k-mesh, 3×3×3 q-mesh, 24×24×24 fine k- and q-mesh): 4.3 min on 16 vCPUs (AMD EPYC).", "Together these used 70 vCPU-minutes."]}}